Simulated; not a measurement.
{"formula": "RbNaCoO3", "space_group": "C2/c", "property": "effective masses", "method": {"name": "r²SCAN+U without spin–orbit coupling or phonons, as the bare bands' conductivity masses, averaged over each edge's carriers at 300 K", "program": "The DFT code and BoltzTraP2 26.3.1"}, "notes": ["A carrier's mass is the harmonic mean over directions.", "The distance to the next band is the least at one k-point, among the states within 0.1 eV of the edge.", "The moments are held in their order, which a real crystal may have lost at 300 K. Another order, even of nearly the same energy, can halve or double a heavy mass.", "Values are capped at 50 mₑ. A heavier mass is only rough, and the interpolation's noise can make it far too light.", "These masses can depend strongly on the U, and with the same U two codes differed by a quarter in one of our tests. Real carriers in such a crystal may hop as small polarons, which are left out.", "Coordinates of k are in the reciprocal axes of the conventional cell.", "The remaining notes are on the crystal's structure and ground state.", "In our tests on oxides, the gap in r²SCAN with a U missed measured ones by 0.5 eV on average, and was about as often too wide as too narrow.", "r²SCAN+U can choose the wrong magnetic order, or give one to a crystal that really has none."], "caution": "Some of these results are doubtful; see the notes after them.", "structure": {"cell": {"a": 5.726, "b": 10.956, "c": 5.401, "beta": 95.42}, "sites": [["Rb", "4e", 0, 0.2398, 0.25], ["Na", "4e", 0, 0.9229, 0.25], ["Co", "4e", 0, 0.5516, 0.25], ["O", "4e", 0, 0.7102, 0.25], ["O", "8f", 0.2073, 0.4737, 0.5047]], "relaxed_in": "r²SCAN+U (U = 2.3 eV on Co)", "starting_structure": "a calculated one from the Alexandria database"}, "values": {"electron_mass_mₑ": 2.1, "electron_masses_by_direction_mₑ": {"along c": 1.1, "normal to the bc plane": 2.0, "along b": "over 50"}, "electron_density_of_states_mass_mₑ": 4.5, "effective_density_of_conduction_states_at_300_K_per_cm3": 2.4e+20, "conduction_bottom_at": "near k = (0.5, 0.01, −0.5)", "distance_to_the_next_conduction_band_of_its_spin_eV": 0.87, "hole_mass_mₑ": 9.3, "hole_masses_by_direction_mₑ": {"along c": 4.4, "along b": 17, "normal to the bc plane": 30}, "hole_density_of_states_mass_mₑ": 13, "effective_density_of_valence_states_at_300_K_per_cm3": 1.1e+21, "valence_top_at": "zone-boundary point k = (0, 0, 0.5)", "distance_to_the_next_valence_band_of_its_spin_eV": 0.04}, "ground_state": {"method": "r²SCAN+U", "program": "dft", "energy_above_hull_meV_per_atom": 45, "magnetic_order": "antiferromagnetic"}, "notes_on_the_results": {"notes": ["Electrons, whose edge lies at a point near k = (0.5, 0.01, −0.5): 1.05 mₑ along c, 2.01 normal to the bc plane and 320 along b, with a harmonic mean of 2.07. Their density-of-states mass, with all bands and valleys, is 4.50 mₑ. At the edge's own wavevector, the next band of its spin lies 0.98 eV higher. Among the states within 0.1 eV of the edge, that vertical distance falls to about 0.87 eV.", "The gap of these bands, 0.97 eV, is well under HSE06's, 2.14, but HSE06 can overstate the gaps of such compounds, so either may be the nearer."], "on_the_method": {"known_error": "We have no test on magnets or on bands as narrow as its holes', whose masses depend strongly on the functional and the U, and whose real carriers often hop as small polarons."}}, "run_times": {"this_property": ["r²SCAN+U single point with band energies, 6 runs (12 atoms, 240 k-points, spin-polarised): from 28 s (bands at 1 k-point) to 81 s (bands at 299 k-points) on 16 vCPUs (Intel Xeon), summing to 6.0 min.", "BoltzTraP2, band interpolation and Boltzmann transport (12 atoms, 8 bands, 619 irreducible k-points): 12 s on 4 vCPUs (AMD EPYC).", "Together these used 97 vCPU-minutes."]}}